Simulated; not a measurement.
{"material": "amorphous In₇₆Zn₁₈Hf₆ oxide", "nominal_atomic_percent": {"Hf": 2.46, "In": 31.15, "O": 59.02, "Zn": 7.38}, "how_its_cells_were_made": "The learned potential PET-MAD-S 1.6 cooled 6 melts of about 100 atoms (starting temperature 3200 to 3500 K) at 71 to 77 K/ps, with its pressure corrected to DFT's, to 45% of their starting temperature, and then to 300 K in a few ps. VASP, in r²SCAN+rVV10 without spin, then relaxed each glass's atoms and volume at 0 K. Springs kept the hot anions from pairing. So fast a quench leaves more disorder than a real glass has, and the composition may really crystallise or unmix.", "cell": "Number 3 of 6. One cell's values scatter about the glass's.", "atoms_in_the_cell": {"Hf": 2, "In": 32, "O": 59, "Zn": 7}, "structure": {"method": "A learned potential's quench, last relaxed in r²SCAN+rVV10 by our DFT code.", "cubic_cell_side_angstrom": 10.952, "positions_angstrom": {"Hf": [[5.58, 8.49, 10.45], [1.7, 8.66, 0.43]], "In": [[9.33, 8.96, 2.27], [3.86, 8.28, 2.96], [4.0, 2.66, 4.24], [2.04, 1.29, 10.57], [0.49, 7.25, 8.51], [8.86, 5.09, 1.78], [4.49, 0.37, 2.02], [9.52, 9.56, 5.95], [5.08, 5.15, 8.79], [3.87, 10.63, 5.41], [8.36, 4.5, 9.49], [5.95, 1.4, 9.72], [10.32, 6.51, 4.68], [3.09, 9.9, 8.6], [8.86, 7.55, 10.45], [3.41, 2.07, 7.83], [4.34, 7.61, 6.9], [2.1, 4.83, 6.32], [6.79, 10.06, 7.43], [0.57, 3.74, 9.01], [9.38, 1.46, 3.81], [5.66, 5.77, 1.5], [6.08, 5.89, 4.69], [7.89, 6.72, 7.25], [0.76, 1.19, 6.12], [9.69, 2.15, 0.58], [0.66, 5.85, 1.13], [9.03, 1.49, 8.62], [6.41, 2.81, 6.63], [1.23, 0.08, 2.86], [3.46, 3.71, 0.74], [6.76, 3.16, 3.25]], "O": [[1.64, 2.88, 7.18], [4.44, 6.32, 3.47], [2.58, 0.93, 4.24], [9.79, 7.04, 1.34], [7.96, 2.58, 5.05], [2.4, 8.09, 7.75], [6.02, 0.81, 0.75], [5.61, 3.93, 5.04], [2.49, 3.25, 9.84], [2.37, 0.18, 7.0], [1.51, 10.33, 10.04], [5.65, 7.26, 8.88], [1.45, 6.33, 4.95], [6.25, 10.13, 9.53], [10.71, 2.73, 5.0], [3.94, 5.54, 7.05], [0.24, 9.64, 1.62], [4.57, 5.19, 10.77], [4.95, 3.8, 2.24], [8.34, 10.86, 2.64], [9.26, 6.32, 8.85], [4.76, 9.69, 7.14], [2.86, 9.93, 1.88], [10.63, 8.56, 9.93], [6.25, 7.36, 6.03], [5.16, 3.03, 8.5], [1.46, 6.84, 10.45], [2.43, 3.91, 4.46], [8.34, 8.72, 7.65], [10.27, 0.17, 7.49], [10.78, 10.87, 4.62], [0.06, 1.77, 2.29], [7.88, 2.59, 10.17], [5.05, 9.93, 3.62], [0.81, 5.37, 7.82], [7.09, 1.2, 7.86], [3.25, 8.6, 5.05], [6.99, 4.82, 7.83], [7.69, 10.53, 5.57], [4.6, 1.64, 6.11], [8.56, 2.94, 2.21], [7.53, 5.7, 0.17], [9.32, 8.25, 4.18], [1.93, 4.45, 1.91], [2.99, 1.72, 1.39], [10.54, 5.11, 3.07], [2.07, 7.36, 2.07], [9.58, 3.39, 7.95], [8.77, 5.58, 5.69], [10.2, 4.33, 0.04], [5.26, 7.82, 1.36], [0.11, 1.87, 9.88], [10.81, 7.98, 6.5], [3.85, 0.79, 9.43], [7.66, 8.79, 0.6], [3.63, 8.86, 10.4], [9.14, 0.29, 10.48], [5.61, 1.45, 3.51], [7.17, 5.36, 3.0]], "Zn": [[10.59, 10.38, 9.4], [0.75, 3.46, 3.33], [1.62, 8.15, 5.84], [9.35, 3.75, 6.0], [2.59, 5.68, 3.4], [7.64, 10.74, 0.63], [6.8, 10.7, 3.93]]}}, "density": {"method": "The volume that VASP's r²SCAN+rVV10 gave after the learned potential's quench.", "known_error": "It was 4% from the measured density (root mean square) in 45 oxide glasses and dense films.", "g_per_cm3": 6.87}, "thermal_conductivity": {"method": "Calculated by the harmonic theory of Allen and Feldman, in r²SCAN+rVV10 without spin, by our plane-wave PAW DFT code. That relaxed the cell's atoms again at its volume, to 0.003 eV/Å, and found its force constants by perturbation theory, at 500 eV and Γ. They were interpolated to 4×4×4 wavevectors, with the long-ranged forces of the Born charges. A mode's diffusivity sums its couplings to the others by the heat flux, and we gave that sum's delta function a Gaussian's standard deviation of 0.98 meV, which is four spacings of the lower half of the modes. The modes have Bose–Einstein statistics, and the structure is frozen at every temperature. Anharmonicity, the long free paths of sound waves, any electrons' heat and a film's interfaces are left out.", "known_error": "It usually reads low, and it failed its check on films. For about 55 bulk oxide glasses at room temperature, it gave a median 0.8 of the measured value, and 0.65 to 1.1 for eight in ten. About a quarter of those were measured as diffusivities, which we multiplied by our own heat capacities. For 19 oxide and nitride films the median was 0.8 too, but that range was 0.5 to 1.6, and it predicted the changes between one laboratory's films no better than assuming none. In–Zn and In–Ga–Zn oxides read 0.45 to 0.75, and no oxide of Hf or Zr could be checked. Other temperatures are nearly unchecked, and the cold values can be much lower still, as Si₃N₄'s was at 100 K.", "at_300_k_w_per_m_k": 0.796, "along_x_y_and_z_at_300_k_w_per_m_k": [0.781, 0.83, 0.776], "by_temperature_w_per_m_k": {"100 K": 0.442, "150 K": 0.584, "200 K": 0.683, "250 K": 0.75, "300 K": 0.796, "400 K": 0.85, "500 K": 0.88, "600 K": 0.897}}, "dielectric_response": {"method": "Perturbation theory in r²SCAN+rVV10 by our DFT code, on a shifted 2×2×2 mesh, with the ions' part from the harmonic modes at Γ. One soft mode can dominate that part in a cell.", "known_error": "These weren't themselves checked against measurements. In 356 oxide cells both constants were a median 2% above those of a method in VASP, whose static constant erred by about 25% against measured oxides. That one was 1.6 to 1.8 times too high for five of nine films with much La or Zr, and only 0.4 to 0.6 of the four highest measured constants, those of Nb₂O₅, SrTa₂O₆, LaLuO₃ and a bismuth borate.", "electronic_dielectric_constant": 4.46, "static_dielectric_constant": 16.6, "mean_born_charges_e": {"Hf": 4.83, "In": 3.24, "O": -2.18, "Zn": 2.15}}, "run_times": ["r²SCAN+rVV10 relaxation, perturbation theory with a field and Allen–Feldman sums in our DFT code (100 atoms): 669 s on 16 vCPUs (AMD EPYC)."]}